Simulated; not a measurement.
{"material": "amorphous SiO₂/largely crystalline HfO₂ with an oxide layer of 75% Li and 25% Ta", "family": "dipole layers between amorphous silica and largely crystalline hafnia", "design": {"dopant": "Ta", "codopant": "Li", "share": 75}, "added_cations_1e14_per_cm2": {"Li": 5.44, "Ta": 1.81}, "method": "Learned potentials made this structure. NEP89 quenched the two films, and PET-MAD relaxed them, and then, with every mass set to 25 u, melted the middle of the stack at 5000 K, held it at 3200 K for 4.5 ps, cooled it to 1400 K in 9 ps and then to 100 K, and relaxed it. r²SCAN at 500 eV (PAW, Γ point, dipole correction) then relaxed it for up to 12 steps, towards 0.12 eV/Å. Atoms tagged 0 stayed where the potentials put them, and those tagged 2 moved as one body. The undoped stacks' and crystalline oxides' values were calculated beforehand in the DFT code, with the same PAW files. A threshold shift is the vacuum step of a blank, which is the same stack with a layer of HfO₂, less this stack's.", "check_against_measurements": "This method missed its check: for six elements, differences between mean shifts were 0.32 V off, where 0.25 was allowed and predicting no change gives 0.44. That supports a large change's direction, and not its size. The other quantities are unchecked. No measured shift was compared for Li.", "limits": "There is no silicon channel, gate metal or fixed charge, and the layer was put at the interface by hand. The potentials have no explicit long-range electrostatics. PET-MAD's energies favour large dipoles more than r²SCAN's do, so it probably exaggerates differences between layers. The slab's free faces can set its gap. The melt's height is fixed by an assumed volume for each oxide, which the added thickness mostly repeats.", "note": "This is one small glass. Its step scatters from glass to glass by 0.6 to 1.2 V, depending on the layer, so only the mean of many is a prediction. A state's shares are as the DFT code divides it among the atoms, and another division would give other shares.", "zero_of_the_shifts": "The blank only adds HfO₂ to HfO₂, which should shift nothing, yet its vacuum step lies 0.26 ± 0.05 V from that of the stack with no layer, for an unknown cause. So the zero of these shifts is unsure by about that much, and those from the blank were mostly more negative than the measured ones.", "threshold_shift_of_all_cells_V": {"mean": -0.899, "standard_error": 0.077, "cells": 127, "mean_from_the_stack_with_no_layer": -0.644}, "r2SCAN": {"vacuum_step_hafnia_less_silica_eV": -0.396, "slab_gap_eV": 4.18, "highest_filled_state_shares": {"Si": 0.0, "O": 0.94, "Hf": 0.06, "Ta": 0.0, "Li": 0.0}, "lowest_empty_state_shares": {"Si": 0.0, "O": 0.42, "Hf": 0.55, "Ta": 0.03, "Li": 0.0}, "threshold_shift_V": -1.445, "largest_force_left_eV_per_angstrom": 0.087, "dopants": {"Li": {"effective_coordination_number": 2.85, "oxygen_bond_angstrom": 1.959, "share_of_its_oxygens_on_Si": 0.37, "share_of_its_oxygens_on_Hf": 0.68}, "Ta": {"effective_coordination_number": 5.17, "oxygen_bond_angstrom": 1.951, "share_of_its_oxygens_on_Si": 0.36, "share_of_its_oxygens_on_Hf": 0.64}}, "Si_O_Si_bridges": 43, "oxygens_on_one_Si": 10, "O_O_bonds": 0}, "structure_from_the_learned_potentials": {"cell_angstrom": [10.5, 10.5, 28.0], "elements": "Si O O O O Si Si O O O Si O Si O O Si Si O Si Si O O O O O O O Si O O Si O O O O O O O Si O Si Si O O Si O Si O O O O Si O O O O Si O O O Si O O Si O O Si O O Si Si Si O O O O Hf O O Hf Hf O O O O O Hf O O O O O Hf O O O Hf O O O O O O Hf O O Hf Hf Hf O O O O O Hf O O Hf Hf Hf O O Hf O O Hf O O O O Hf Hf O O Hf O Hf O Hf Hf O Hf Hf O O O Ta Li Li Ta O Li O Li Li O O Li O O", "tags": "1111101001001000110101010100110100111100100110101001001000011110010110111121112112111211121211222122111121221212211111122222212121221122221222221111111111111111", "positions_angstrom": [[0.714, 3.942, 11.004], [9.169, 9.362, 17.578], [9.049, 0.654, 10.269], [9.922, 3.114, 10.34], [9.787, 4.549, 16.03], [1.683, 9.349, 5.918], [9.175, 6.742, 9.595], [3.358, 4.165, 8.514], [4.925, 0.256, 5.676], [8.549, 8.064, 10.226], [9.61, 0.079, 6.102], [5.833, 0.377, 8.142], [3.294, 2.081, 11.416], [0.012, 7.313, 8.794], [5.95, 8.423, 5.346], [5.747, 9.278, 8.412], [8.588, 2.182, 10.001], [2.074, 3.172, 11.478], [7.364, 8.308, 6.19], [6.382, 0.641, 14.846], [2.105, 6.207, 7.761], [3.329, 3.887, 14.918], [8.967, 1.576, 5.924], [0.172, 4.663, 12.39], [4.511, 8.769, 7.467], [2.387, 7.739, 11.985], [7.072, 8.589, 7.774], [4.584, 9.181, 5.873], [9.074, 5.625, 10.782], [10.198, 9.351, 11.673], [1.116, 0.447, 8.223], [4.777, 2.568, 11.948], [8.209, 4.13, 6.614], [3.106, 8.949, 5.195], [7.26, 2.334, 10.972], [2.039, 5.907, 14.308], [5.569, 0.154, 11.638], [5.736, 8.826, 9.925], [8.014, 2.541, 6.846], [8.266, 6.064, 8.515], [8.854, 8.453, 11.762], [0.682, 6.831, 7.39], [0.907, 7.991, 6.311], [0.251, 1.3, 12.173], [5.933, 9.079, 11.506], [1.533, 2.036, 8.208], [6.136, 1.657, 11.987], [8.243, 2.182, 8.418], [1.304, 5.02, 9.919], [2.145, 10.183, 7.23], [6.48, 2.259, 6.438], [10.436, 0.299, 10.986], [10.131, 0.107, 7.66], [10.202, 5.732, 6.734], [6.766, 1.513, 13.478], [7.892, 6.78, 6.021], [8.597, 5.654, 6.965], [3.987, 2.076, 7.248], [8.492, 9.428, 5.783], [7.41, 8.989, 12.226], [3.57, 5.339, 14.143], [3.629, 6.378, 10.061], [8.364, 5.144, 13.597], [5.31, 1.259, 6.88], [0.48, 10.253, 5.224], [3.513, 1.818, 9.821], [3.064, 2.584, 8.446], [1.081, 10.477, 9.816], [5.046, 7.818, 12.077], [2.675, 5.5, 9.081], [3.671, 6.902, 11.656], [9.352, 5.626, 12.402], [0.648, 8.001, 18.994], [7.086, 0.677, 19.119], [1.964, 9.457, 20.991], [2.454, 1.11, 17.672], [1.953, 6.288, 18.641], [1.591, 6.259, 16.678], [8.962, 9.457, 20.99], [1.468, 7.87, 15.166], [8.972, 4.472, 18.094], [3.714, 9.13, 22.804], [0.484, 0.31, 19.171], [1.984, 3.527, 17.266], [7.141, 8.457, 18.99], [1.96, 1.484, 20.79], [1.162, 2.182, 18.768], [8.908, 6.528, 17.572], [3.718, 5.353, 19.118], [5.463, 4.205, 20.99], [7.236, 4.891, 19.195], [8.964, 4.209, 20.993], [5.077, 8.422, 18.952], [0.799, 9.862, 14.264], [3.713, 1.438, 22.744], [0.212, 6.69, 22.755], [3.715, 0.07, 21.273], [3.932, 5.516, 12.545], [7.213, 6.689, 22.749], [1.964, 4.208, 20.988], [10.013, 7.441, 15.194], [5.661, 9.696, 14.508], [3.175, 7.883, 18.476], [3.648, 2.274, 16.388], [0.216, 3.879, 22.803], [0.184, 5.208, 19.134], [5.463, 7.984, 22.38], [0.212, 0.072, 21.274], [5.661, 4.96, 17.965], [7.212, 3.879, 22.805], [3.885, 10.097, 19.228], [0.212, 9.132, 22.803], [8.961, 1.485, 20.793], [2.89, 1.03, 14.948], [1.269, 4.431, 15.664], [5.318, 6.891, 17.349], [6.973, 7.372, 15.002], [7.39, 10.138, 17.582], [9.158, 7.908, 18.922], [8.962, 7.985, 22.381], [8.964, 6.736, 20.796], [3.714, 6.688, 22.752], [5.462, 2.733, 22.379], [5.461, 1.484, 20.794], [0.213, 1.438, 22.746], [1.973, 9.59, 18.438], [7.211, 9.13, 22.804], [3.512, 8.33, 15.028], [5.461, 6.732, 20.796], [7.731, 0.406, 15.711], [8.963, 2.733, 22.379], [1.962, 7.986, 22.384], [9.873, 2.718, 18.184], [4.885, 3.168, 17.754], [0.213, 5.324, 21.281], [5.464, 9.455, 20.988], [3.714, 5.322, 21.279], [7.214, 1.437, 22.751], [8.52, 6.208, 15.557], [7.214, 5.32, 21.278], [1.962, 6.736, 20.799], [1.963, 2.733, 22.376], [7.214, 0.071, 21.277], [3.713, 3.879, 22.804], [2.804, 0.864, 12.37], [5.37, 1.517, 15.74], [5.256, 7.973, 15.64], [5.68, 1.914, 19.038], [1.319, 8.508, 10.806], [1.39, 1.048, 13.814], [7.277, 4.749, 16.674], [3.833, 10.045, 14.071], [4.811, 6.082, 14.86], [6.272, 6.133, 13.574], [9.992, 9.557, 15.93], [1.395, 9.128, 16.641], [0.627, 2.599, 14.648], [9.224, 3.233, 14.613], [5.528, 9.312, 17.108], [9.423, 7.234, 12.642]]}, "structure_after_r2SCAN": {"cell_angstrom": [10.5, 10.5, 28.0], "elements": "Si O O O O Si Si O O O Si O Si O O Si Si O Si Si O O O O O O O Si O O Si O O O O O O O Si O Si Si O O Si O Si O O O O Si O O O O Si O O O Si O O Si O O Si O O Si Si Si O O O O Hf O O Hf Hf O O O O O Hf O O O O O Hf O O O Hf O O O O O O Hf O O Hf Hf Hf O O O O O Hf O O Hf Hf Hf O O Hf O O Hf O O O O Hf Hf O O Hf O Hf O Hf Hf O Hf Hf O O O Ta Li Li Ta O Li O Li Li O O Li O O", "tags": "1111101001001000110101010100110100111100100110101001001000011110010110111121112112111211121211222122111121221212211111122222212121221122221222221111111111111111", "positions_angstrom": [[0.75, 3.986, 11.004], [9.387, 9.718, 17.488], [9.088, 0.74, 10.308], [9.97, 3.185, 10.294], [9.964, 4.848, 15.999], [1.683, 9.349, 5.918], [9.165, 6.773, 9.593], [3.358, 4.165, 8.514], [4.925, 0.256, 5.676], [8.602, 8.13, 10.209], [9.61, 0.079, 6.102], [5.833, 0.377, 8.142], [3.357, 2.16, 11.389], [0.012, 7.313, 8.794], [5.95, 8.423, 5.346], [5.747, 9.278, 8.412], [8.634, 2.256, 9.985], [2.141, 3.26, 11.47], [7.364, 8.308, 6.19], [6.537, 0.874, 14.768], [2.105, 6.207, 7.761], [3.484, 4.089, 14.852], [8.967, 1.576, 5.924], [0.206, 4.737, 12.363], [4.511, 8.769, 7.467], [2.463, 7.815, 11.929], [7.072, 8.589, 7.774], [4.584, 9.181, 5.873], [9.035, 5.67, 10.788], [10.24, 9.449, 11.712], [1.116, 0.447, 8.223], [4.832, 2.69, 11.87], [8.209, 4.13, 6.614], [3.106, 8.949, 5.195], [7.298, 2.48, 10.9], [2.191, 6.113, 14.241], [5.667, 0.277, 11.569], [5.759, 8.873, 9.929], [8.014, 2.541, 6.846], [8.266, 6.064, 8.515], [8.911, 8.531, 11.744], [0.682, 6.831, 7.39], [0.907, 7.991, 6.311], [0.35, 1.43, 12.144], [5.991, 9.187, 11.498], [1.533, 2.036, 8.208], [6.196, 1.794, 11.913], [8.243, 2.182, 8.418], [1.31, 5.06, 9.91], [2.145, 10.183, 7.23], [6.48, 2.259, 6.438], [10.483, 0.388, 11.013], [10.131, 0.107, 7.66], [10.202, 5.732, 6.734], [6.859, 1.716, 13.382], [7.892, 6.78, 6.021], [8.597, 5.654, 6.965], [3.987, 2.076, 7.248], [8.492, 9.428, 5.783], [7.472, 9.082, 12.197], [3.721, 5.54, 14.102], [3.663, 6.394, 10.023], [8.425, 5.262, 13.613], [5.31, 1.259, 6.88], [0.48, 10.253, 5.224], [3.529, 1.826, 9.808], [3.064, 2.584, 8.446], [1.092, 10.502, 9.817], [5.098, 7.935, 12.061], [2.675, 5.5, 9.081], [3.753, 6.988, 11.601], [9.383, 5.693, 12.387], [0.865, 8.363, 18.925], [7.288, 1.027, 19.01], [2.183, 9.845, 20.902], [2.652, 1.42, 17.596], [2.172, 6.661, 18.561], [1.785, 6.538, 16.604], [9.181, 9.845, 20.901], [1.648, 8.104, 15.122], [9.178, 4.824, 18.066], [3.933, 9.519, 22.715], [0.696, 0.66, 19.089], [2.184, 3.822, 17.201], [7.362, 8.821, 18.901], [2.179, 1.872, 20.701], [1.371, 2.521, 18.695], [9.085, 6.873, 17.49], [3.931, 5.712, 19.033], [5.682, 4.593, 20.901], [7.431, 5.257, 19.12], [9.183, 4.597, 20.904], [5.294, 8.776, 18.882], [0.917, 10.1, 14.237], [3.932, 1.826, 22.655], [0.431, 7.078, 22.665], [3.934, 0.458, 21.184], [4.074, 5.633, 12.504], [7.432, 7.077, 22.66], [2.183, 4.597, 20.899], [10.187, 7.696, 15.121], [5.815, 9.936, 14.421], [3.403, 8.239, 18.351], [3.836, 2.545, 16.308], [0.435, 4.267, 22.714], [0.394, 5.592, 19.05], [5.682, 8.372, 22.291], [0.431, 0.46, 21.185], [5.848, 5.268, 17.898], [7.431, 4.267, 22.716], [4.115, 10.456, 19.136], [0.431, 9.52, 22.714], [9.18, 1.873, 20.704], [3.043, 1.27, 14.885], [1.427, 4.688, 15.616], [5.538, 7.2, 17.285], [7.116, 7.596, 14.888], [7.596, 10.464, 17.495], [9.381, 8.264, 18.825], [9.181, 8.373, 22.291], [9.183, 7.124, 20.707], [3.934, 7.077, 22.663], [5.682, 3.121, 22.29], [5.68, 1.872, 20.704], [0.432, 1.827, 22.657], [2.189, 9.936, 18.341], [7.43, 9.518, 22.715], [3.685, 8.552, 14.938], [5.68, 7.12, 20.707], [7.919, 0.668, 15.581], [9.182, 3.122, 22.29], [2.181, 8.374, 22.294], [10.087, 3.077, 18.136], [5.065, 3.478, 17.656], [0.432, 5.712, 21.192], [5.683, 9.843, 20.898], [3.933, 5.71, 21.189], [7.433, 1.826, 22.661], [8.682, 6.479, 15.499], [7.433, 5.709, 21.189], [2.181, 7.124, 20.71], [2.182, 3.122, 22.286], [7.433, 0.46, 21.187], [3.932, 4.268, 22.714], [2.901, 0.948, 12.349], [5.554, 1.758, 15.685], [5.434, 8.23, 15.567], [5.837, 2.195, 18.919], [1.389, 8.658, 10.843], [1.513, 1.274, 13.8], [7.466, 5.05, 16.621], [3.969, 10.281, 14.028], [4.944, 6.289, 14.839], [6.414, 6.24, 13.589], [10.147, 9.81, 15.801], [1.602, 9.393, 16.565], [0.759, 2.838, 14.628], [9.344, 3.43, 14.746], [5.74, 9.608, 17.006], [9.491, 7.301, 12.6]]}, "run_times": ["melt and quench of 2 cells with the learned potential PET-MAD, 64 runs (160 atoms): 2,686 to 5,239 s each on 4 vCPUs (AMD EPYC, Intel Xeon).", "r²SCAN relaxation, 127 runs (160 atoms): 99 to 911 s each on 16 vCPUs (AMD EPYC, Intel Xeon).", "HSE06 single point, 3 runs (160 atoms): 622 to 738 s each on 16 vCPUs (Intel Xeon)."]}